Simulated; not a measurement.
{"formula": "Zr2BrCl3", "space_group": "P-6m2", "property": "band gap", "method": {"name": "HSE06, without phonons or spin–orbit coupling, but for the values that name the coupling", "program": "dft", "known_error": "In our tests on 150 semiconductors to which it gave 1 to 4 eV, HSE06 missed the measured gap by 0.3 eV on average, and was up to about 1 eV too narrow in ionic ones."}, "notes": ["HSE06's band edges were sought on its k-mesh, at points where the ground state's bands lie at or near their edges, and where its own levels pointed to a narrower gap. So a place that symmetry doesn't fix is usually taken from those bands, and is only rough.", "Coordinates of k are in the reciprocal axes of the conventional cell."], "values": {"band_gap_eV": 1.01, "gap_type": "indirect", "valence_top_at": "K", "conduction_bottom_at": "near k = (0.13, 0.13, 0)", "least_direct_gap_eV": 1.92, "least_direct_gap_at": "near k = (0.13, 0.13, 0)", "band_gap_with_spin_orbit_eV": 0.98}, "structure": {"cell": {"a": 3.426, "c": 26.33}, "sites": [["Zr", "1a", 0, 0, 0], ["Zr", "1b", 0, 0, 0.5], ["Zr", "2h", "1/3", "2/3", 0.2445], ["Br", "2h", "1/3", "2/3", 0.4288], ["Cl", "2g", 0, 0, 0.1801], ["Cl", "2g", 0, 0, 0.309], ["Cl", "2h", "1/3", "2/3", 0.0645]], "relaxed_in": "r²SCAN+rVV10", "starting_structure": "a calculated one from the Alexandria database"}, "ground_state": {"method": "r²SCAN+rVV10", "program": "dft", "energy_above_hull_meV_per_atom": 8, "band_gap_eV": 0.67, "magnetic_order": "none"}, "notes_on_the_results": {"notes": ["The gap with spin–orbit coupling is HSE06's, less the 0.03 eV that the coupling takes from the gap in r²SCAN on this structure.", "The remaining notes are on the crystal's structure and ground state.", "The crystal's relaxation began in space group P3m1 with 12 atoms in the primitive cell, and ended within 0.03 Å of the higher symmetry of space group P-6m2."]}, "run_times": {"this_property": ["HSE06 single point with band energies, 2 runs (12 atoms, 64 k-points): 21 s (bands at 1 k-point) and 81 s (bands at 5 k-points) on 16 vCPUs.", "r²SCAN single point, 2 runs (12 atoms): 6 s (49 k-points) and 10 s (225 k-points) on 4 vCPUs (AMD EPYC).", "r²SCAN single point with band energies (12 atoms, 144 k-points, bands at 66 k-points): 7 s on 16 vCPUs (AMD EPYC).", "r²SCAN single point with band energies (12 atoms, 144 k-points, bands at 28 k-points): 13 s on 4 vCPUs (AMD EPYC).", "r²SCAN+SOC single point with band energies (12 atoms, 64 k-points, with a search for the band edges over many further k-points): 26 s on 16 vCPUs (AMD EPYC).", "Together these used 38 vCPU-minutes.", "Of these, the runs added for a study of the band edges with spin–orbit coupling (methods run: r²SCAN, r²SCAN+SOC) used 11 vCPU-minutes.", "A calculation may also rest on runs that weren't added for it."]}}